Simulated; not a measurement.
{"formula": "Ca2Au3Ge2", "space_group": "C2/m", "property": "plasma frequency and Fermi velocity", "method": {"name": "r²SCAN", "program": "The DFT code and BoltzTraP2 26.3.1", "known_error": "In our tests on 28 metals, its plasma frequencies missed the measured ones by 13% in the median and were mostly too high, most of all in the magnets Fe and FeSn, at 1.7 and 2.6 times the measured."}, "notes": ["BoltzTraP2 interpolated the bands from 1016 irreducible k-points. The sums over the Fermi surface are at 300 K, without spin–orbit coupling. The plasma frequency is Drude's, unscreened. All electrons are taken to have one mean free path λ, which isn't calculated. Correlations that make electrons heavier are left out."], "values": {"plasma_frequency_eV": 3.5, "rms_fermi_velocity_1e5_m_per_s": 5.66, "resistivity_times_mean_free_path_1e-16_ohm_m2": 24.8, "lowest_plasma_frequency_eV": 2.71, "highest_plasma_frequency_eV": 4.01, "resistivity_times_mean_free_path_along_best_axis_1e-16_ohm_m2": 19.3, "resistivity_times_mean_free_path_along_worst_axis_1e-16_ohm_m2": 37.1}, "structure": {"cell": {"a": 10.629, "b": 4.235, "c": 7.149, "beta": 115.54}, "sites": [["Ca", "4i", 0.3634, 0, 0.2382], ["Au", "2a", 0, 0, 0], ["Au", "4i", 0.1118, 0, 0.4368], ["Ge", "4i", 0.3499, 0, 0.7879]], "relaxed_in": "r²SCAN", "starting_structure": "a calculated one from the Alexandria database"}, "ground_state": {"method": "r²SCAN", "program": "dft", "energy_above_hull_meV_per_atom": 116, "magnetic_order": "none"}, "notes_on_the_results": {"notes": ["The plasma frequency is 4.01 eV along b, 3.65 at 7° from [101] and 2.71 at 17° from [10−1], with a root mean square of 3.50. On their own k-mesh, these sums have 0.30 states per eV and atom at the Fermi level.", "The resistivity times λ is 19.3 × 10⁻¹⁶ Ω m² along b, 23.7 at 17° from the normal to the bc plane and 37.1 at 17° from c, with a harmonic mean of 24.8."]}, "run_times": {"this_property": ["r²SCAN single point with band energies, 5 runs (7 atoms, 300 k-points): from 9 s (bands at 144 k-points) to 19 s (bands at 1,016 k-points) on 16 vCPUs, summing to 76 s.", "BoltzTraP2, band interpolation and Boltzmann transport, 3 runs (7 atoms, 4 bands): from 5 s (144 irreducible k-points) to 7 s (1,016 irreducible k-points) on 4 vCPUs (AMD EPYC), summing to 17 s.", "Together these used 21 vCPU-minutes."]}}